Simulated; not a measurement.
{"series": "On fluorinated α-Al₂O₃(0001), with 15.3 F per nm², one Al atom takes one OCH₃ after another", "what_changes": "their number", "about": "These values are gathered from the members' own records, and the series may have further members that aren't given here. A pair of members is compared in the methods that have both. The methods disagree on it if two put it in opposite orders, each by more than any stated margin, and it's otherwise too close to tell if one is within that margin. Signs are counted likewise. A percentage is null where the mean size is within the margin. Agreement between methods doesn't show that they're right.", "quantities": [{"quantity": "the energy to take up the last ligand from its acid, in eV", "methods_and_checks": ["A model of a step in thermal atomic layer etching. Materials and reagents are varied systematically, so this pair needn't be a known or workable etch. Each value is the energy of its equation's right side less the left, so a large positive one is a very unfavourable step. What isn't in square brackets is a gas. Each gas is the one written molecule, though some would condense or form dimers, as those of Al and Ga do strongly. Plane-wave PAW DFT, with no zero-point terms. Learned potentials proposed the structures, r²SCAN+rVV10 converged them, and any other method is a single point on those. RPBE has no dispersion term, so can put a state that dispersion binds, as it does a large adsorbed molecule, far too high. This sort missed our check against the temperatures at which chlorosilanes and TiCl₄ begin to etch fluoride powders, which tests only an order. Over 17 cases, the energy of an atom's whole removal from one flat face in r²SCAN+rVV10 put 28 of 38 like pairs (74%) in the measured order, where the mark was 75% and chance gives 50%. Those cases rest on seven slabs, and no other ligand or sort of surface was tested. With two or more ligands on the atom, one search alone can miss a far lower form. "], "members": [{"member": "1", "note": "[surface] + CH₃OH → [Al with 1 OCH₃] + HF. Its own record lists a doubt.", "r²SCAN+rVV10": 0.16, "HSE06-D3(BJ)": 0.08, "rev-vdW-DF2": 0.12, "RPBE": 0.49, "ωB97M-V": 0.08}, {"member": "2", "note": "[Al with 1 OCH₃] + CH₃OH → [Al with 2 OCH₃] + HF. Its own record lists a doubt.", "r²SCAN+rVV10": 0.3, "HSE06-D3(BJ)": 0.23, "rev-vdW-DF2": 0.28, "RPBE": 0.72, "ωB97M-V": 0.21}, {"member": "3", "note": "[Al with 2 OCH₃] + CH₃OH → [Al with 3 OCH₃] + HF. Its own record lists a doubt.", "r²SCAN+rVV10": 0.49, "HSE06-D3(BJ)": 0.4, "rev-vdW-DF2": 0.47, "RPBE": 0.98, "ωB97M-V": 0.39}], "agreement": {"margin": 0.03, "all methods but RPBE": {"on_each_member's_sign": {"agree": 3, "disagree": 0}, "on_each_pair's_order": {"agree": 3, "disagree": 0}}, "all methods": {"on_each_member's_sign": {"agree": 3, "disagree": 0}, "on_each_pair's_order": {"agree": 3, "disagree": 0}}, "HSE06-D3(BJ) against r²SCAN+rVV10": {"on_each_member's_sign": {"agree": 3, "disagree": 0}, "on_each_pair's_order": {"agree": 3, "disagree": 0}, "mean_difference": -0.08, "mean_absolute_difference_as_percent_of_the_mean_size": 25.3, "mean_absolute_difference_in_changes_between_members_as_percent_of_their_mean_size": 6.1}, "rev-vdW-DF2 against r²SCAN+rVV10": {"on_each_member's_sign": {"agree": 3, "disagree": 0}, "on_each_pair's_order": {"agree": 3, "disagree": 0}, "mean_difference": -0.0267, "mean_absolute_difference_as_percent_of_the_mean_size": 8.4, "mean_absolute_difference_in_changes_between_members_as_percent_of_their_mean_size": 6.1}, "ωB97M-V against r²SCAN+rVV10": {"on_each_member's_sign": {"agree": 3, "disagree": 0}, "on_each_pair's_order": {"agree": 3, "disagree": 0}, "mean_difference": -0.09, "mean_absolute_difference_as_percent_of_the_mean_size": 28.4, "mean_absolute_difference_in_changes_between_members_as_percent_of_their_mean_size": 6.1}, "RPBE against r²SCAN+rVV10": {"on_each_member's_sign": {"agree": 3, "disagree": 0}, "on_each_pair's_order": {"agree": 3, "disagree": 0}, "mean_difference": 0.413, "mean_absolute_difference_as_percent_of_the_mean_size": 130.5, "mean_absolute_difference_in_changes_between_members_as_percent_of_their_mean_size": 48.5}}}, {"quantity": "the energy for the atom to leave with its ligands, in eV", "methods_and_checks": ["A model of a step in thermal atomic layer etching. Materials and reagents are varied systematically, so this pair needn't be a known or workable etch. Each value is the energy of its equation's right side less the left, so a large positive one is a very unfavourable step. What isn't in square brackets is a gas. Each gas is the one written molecule, though some would condense or form dimers, as those of Al and Ga do strongly. Plane-wave PAW DFT, with no zero-point terms. Learned potentials proposed the structures, r²SCAN+rVV10 converged them, and any other method is a single point on those. RPBE has no dispersion term, so can put a state that dispersion binds, as it does a large adsorbed molecule, far too high. This sort missed our check against the temperatures at which chlorosilanes and TiCl₄ begin to etch fluoride powders, which tests only an order. Over 17 cases, the energy of an atom's whole removal from one flat face in r²SCAN+rVV10 put 28 of 38 like pairs (74%) in the measured order, where the mark was 75% and chance gives 50%. Those cases rest on seven slabs, and no other ligand or sort of surface was tested. With two or more ligands on the atom, one search alone can miss a far lower form. "], "members": [{"member": "1", "note": "[Al with 1 OCH₃] → [vacancy] + AlF₂(OCH₃). Its own record lists a doubt.", "r²SCAN+rVV10": 5.18, "HSE06-D3(BJ)": 4.98, "rev-vdW-DF2": 4.34, "RPBE": 2.48, "ωB97M-V": 5.05}, {"member": "2", "note": "[Al with 2 OCH₃] → [vacancy] + AlF(OCH₃)₂. Its own record lists a doubt.", "r²SCAN+rVV10": 5.4, "HSE06-D3(BJ)": 5.25, "rev-vdW-DF2": 4.57, "RPBE": 2.31, "ωB97M-V": 5.34}, {"member": "3", "note": "[Al with 3 OCH₃] → [vacancy] + Al(OCH₃)₃. Its own record lists a doubt.", "r²SCAN+rVV10": 5.46, "HSE06-D3(BJ)": 5.37, "rev-vdW-DF2": 4.62, "RPBE": 1.93, "ωB97M-V": 5.49}], "agreement": {"margin": 0.03, "all methods but RPBE": {"on_each_member's_sign": {"agree": 3, "disagree": 0}, "on_each_pair's_order": {"agree": 3, "disagree": 0}}, "all methods": {"on_each_member's_sign": {"agree": 3, "disagree": 0}, "on_each_pair's_order": {"agree": 0, "disagree": 3}}, "HSE06-D3(BJ) against r²SCAN+rVV10": {"on_each_member's_sign": {"agree": 3, "disagree": 0}, "on_each_pair's_order": {"agree": 3, "disagree": 0}, "mean_difference": -0.147, "mean_absolute_difference_as_percent_of_the_mean_size": 2.7, "mean_absolute_difference_in_changes_between_members_as_percent_of_their_mean_size": 39.3}, "rev-vdW-DF2 against r²SCAN+rVV10": {"on_each_member's_sign": {"agree": 3, "disagree": 0}, "on_each_pair's_order": {"agree": 3, "disagree": 0}, "mean_difference": -0.837, "mean_absolute_difference_as_percent_of_the_mean_size": 15.6, "mean_absolute_difference_in_changes_between_members_as_percent_of_their_mean_size": 3.6}, "ωB97M-V against r²SCAN+rVV10": {"on_each_member's_sign": {"agree": 3, "disagree": 0}, "on_each_pair's_order": {"agree": 3, "disagree": 0}, "mean_difference": -0.0533, "mean_absolute_difference_as_percent_of_the_mean_size": 1.4, "mean_absolute_difference_in_changes_between_members_as_percent_of_their_mean_size": 57.1}, "RPBE against r²SCAN+rVV10": {"on_each_member's_sign": {"agree": 3, "disagree": 0}, "on_each_pair's_order": {"agree": 0, "disagree": 3}, "mean_difference": -3.11, "mean_absolute_difference_as_percent_of_the_mean_size": 58.1, "mean_absolute_difference_in_changes_between_members_as_percent_of_their_mean_size": 296.4}}}, {"quantity": "the energy of the whole removal from this site, in eV", "methods_and_checks": ["A model of a step in thermal atomic layer etching. Materials and reagents are varied systematically, so this pair needn't be a known or workable etch. Each value is the energy of its equation's right side less the left, so a large positive one is a very unfavourable step. What isn't in square brackets is a gas. Each gas is the one written molecule, though some would condense or form dimers, as those of Al and Ga do strongly. Plane-wave PAW DFT, with no zero-point terms. Learned potentials proposed the structures, r²SCAN+rVV10 converged them, and any other method is a single point on those. RPBE has no dispersion term, so can put a state that dispersion binds, as it does a large adsorbed molecule, far too high. This sort missed our check against the temperatures at which chlorosilanes and TiCl₄ begin to etch fluoride powders, which tests only an order. Over 17 cases, the energy of an atom's whole removal from one flat face in r²SCAN+rVV10 put 28 of 38 like pairs (74%) in the measured order, where the mark was 75% and chance gives 50%. Those cases rest on seven slabs, and no other ligand or sort of surface was tested. With two or more ligands on the atom, one search alone can miss a far lower form. "], "members": [{"member": "1", "note": "[surface] + CH₃OH → [vacancy] + AlF₂(OCH₃) + HF. Its own record lists a doubt.", "r²SCAN+rVV10": 5.34, "HSE06-D3(BJ)": 5.06, "rev-vdW-DF2": 4.47, "RPBE": 2.96, "ωB97M-V": 5.13}, {"member": "2", "note": "[surface] + 2 CH₃OH → [vacancy] + AlF(OCH₃)₂ + 2 HF. Its own record lists a doubt.", "r²SCAN+rVV10": 5.86, "HSE06-D3(BJ)": 5.55, "rev-vdW-DF2": 4.97, "RPBE": 3.52, "ωB97M-V": 5.64}, {"member": "3", "note": "[surface] + 3 CH₃OH → [vacancy] + Al(OCH₃)₃ + 3 HF. Its own record lists a doubt.", "r²SCAN+rVV10": 6.41, "HSE06-D3(BJ)": 6.07, "rev-vdW-DF2": 5.49, "RPBE": 4.11, "ωB97M-V": 6.17}], "agreement": {"margin": 0.03, "all methods but RPBE": {"on_each_member's_sign": {"agree": 3, "disagree": 0}, "on_each_pair's_order": {"agree": 3, "disagree": 0}}, "all methods": {"on_each_member's_sign": {"agree": 3, "disagree": 0}, "on_each_pair's_order": {"agree": 3, "disagree": 0}}, "HSE06-D3(BJ) against r²SCAN+rVV10": {"on_each_member's_sign": {"agree": 3, "disagree": 0}, "on_each_pair's_order": {"agree": 3, "disagree": 0}, "mean_difference": -0.31, "mean_absolute_difference_as_percent_of_the_mean_size": 5.3, "mean_absolute_difference_in_changes_between_members_as_percent_of_their_mean_size": 5.6}, "rev-vdW-DF2 against r²SCAN+rVV10": {"on_each_member's_sign": {"agree": 3, "disagree": 0}, "on_each_pair's_order": {"agree": 3, "disagree": 0}, "mean_difference": -0.893, "mean_absolute_difference_as_percent_of_the_mean_size": 15.2, "mean_absolute_difference_in_changes_between_members_as_percent_of_their_mean_size": 4.7}, "ωB97M-V against r²SCAN+rVV10": {"on_each_member's_sign": {"agree": 3, "disagree": 0}, "on_each_pair's_order": {"agree": 3, "disagree": 0}, "mean_difference": -0.223, "mean_absolute_difference_as_percent_of_the_mean_size": 3.8, "mean_absolute_difference_in_changes_between_members_as_percent_of_their_mean_size": 2.8}, "RPBE against r²SCAN+rVV10": {"on_each_member's_sign": {"agree": 3, "disagree": 0}, "on_each_pair's_order": {"agree": 3, "disagree": 0}, "mean_difference": -2.34, "mean_absolute_difference_as_percent_of_the_mean_size": 39.9, "mean_absolute_difference_in_changes_between_members_as_percent_of_their_mean_size": 7.5}}}, {"quantity": "the energy to take up the last ligand from another reagent, in eV", "methods_and_checks": ["A model of a step in thermal atomic layer etching. Materials and reagents are varied systematically, so this pair needn't be a known or workable etch. Each value is the energy of its equation's right side less the left, so a large positive one is a very unfavourable step. What isn't in square brackets is a gas. Each gas is the one written molecule, though some would condense or form dimers, as those of Al and Ga do strongly. Plane-wave PAW DFT, with no zero-point terms. Learned potentials proposed the structures, r²SCAN+rVV10 converged them, and any other method is a single point on those. RPBE has no dispersion term, so can put a state that dispersion binds, as it does a large adsorbed molecule, far too high. This sort missed our check against the temperatures at which chlorosilanes and TiCl₄ begin to etch fluoride powders, which tests only an order. Over 17 cases, the energy of an atom's whole removal from one flat face in r²SCAN+rVV10 put 28 of 38 like pairs (74%) in the measured order, where the mark was 75% and chance gives 50%. Those cases rest on seven slabs, and no other ligand or sort of surface was tested. With two or more ligands on the atom, one search alone can miss a far lower form. "], "members": [{"member": "1", "note": "[surface] + Si(CH₃)₃(OCH₃) → [Al with 1 OCH₃] + SiF(CH₃)₃. Its own record lists a doubt.", "r²SCAN+rVV10": -0.38, "HSE06-D3(BJ)": -0.43, "rev-vdW-DF2": -0.38, "RPBE": -0.13, "ωB97M-V": -0.44}, {"member": "2", "note": "[Al with 1 OCH₃] + Si(CH₃)₃(OCH₃) → [Al with 2 OCH₃] + SiF(CH₃)₃. Its own record lists a doubt.", "r²SCAN+rVV10": -0.24, "HSE06-D3(BJ)": -0.28, "rev-vdW-DF2": -0.23, "RPBE": 0.11, "ωB97M-V": -0.3}, {"member": "3", "note": "[Al with 2 OCH₃] + Si(CH₃)₃(OCH₃) → [Al with 3 OCH₃] + SiF(CH₃)₃. Its own record lists a doubt.", "r²SCAN+rVV10": -0.06, "HSE06-D3(BJ)": -0.1, "rev-vdW-DF2": -0.03, "RPBE": 0.36, "ωB97M-V": -0.13}], "agreement": {"margin": 0.03, "all methods but RPBE": {"on_each_member's_sign": {"agree": 2, "disagree": 0, "too_close_to_tell": 1}, "on_each_pair's_order": {"agree": 3, "disagree": 0}}, "all methods": {"on_each_member's_sign": {"agree": 1, "disagree": 2}, "on_each_pair's_order": {"agree": 3, "disagree": 0}}, "HSE06-D3(BJ) against r²SCAN+rVV10": {"on_each_member's_sign": {"agree": 3, "disagree": 0}, "on_each_pair's_order": {"agree": 3, "disagree": 0}, "mean_difference": -0.0433, "mean_absolute_difference_as_percent_of_the_mean_size": 19.1, "mean_absolute_difference_in_changes_between_members_as_percent_of_their_mean_size": 3.1}, "rev-vdW-DF2 against r²SCAN+rVV10": {"on_each_member's_sign": {"agree": 2, "disagree": 0, "too_close_to_tell": 1}, "on_each_pair's_order": {"agree": 3, "disagree": 0}, "mean_difference": 0.0133, "mean_absolute_difference_as_percent_of_the_mean_size": 5.9, "mean_absolute_difference_in_changes_between_members_as_percent_of_their_mean_size": 9.4}, "ωB97M-V against r²SCAN+rVV10": {"on_each_member's_sign": {"agree": 3, "disagree": 0}, "on_each_pair's_order": {"agree": 3, "disagree": 0}, "mean_difference": -0.0633, "mean_absolute_difference_as_percent_of_the_mean_size": 27.9, "mean_absolute_difference_in_changes_between_members_as_percent_of_their_mean_size": 3.1}, "RPBE against r²SCAN+rVV10": {"on_each_member's_sign": {"agree": 1, "disagree": 2}, "on_each_pair's_order": {"agree": 3, "disagree": 0}, "mean_difference": 0.34, "mean_absolute_difference_as_percent_of_the_mean_size": 150.0, "mean_absolute_difference_in_changes_between_members_as_percent_of_their_mean_size": 53.1}}}, {"quantity": "the energy of the whole removal from this site by that reagent, in eV", "methods_and_checks": ["A model of a step in thermal atomic layer etching. Materials and reagents are varied systematically, so this pair needn't be a known or workable etch. Each value is the energy of its equation's right side less the left, so a large positive one is a very unfavourable step. What isn't in square brackets is a gas. Each gas is the one written molecule, though some would condense or form dimers, as those of Al and Ga do strongly. Plane-wave PAW DFT, with no zero-point terms. Learned potentials proposed the structures, r²SCAN+rVV10 converged them, and any other method is a single point on those. RPBE has no dispersion term, so can put a state that dispersion binds, as it does a large adsorbed molecule, far too high. This sort missed our check against the temperatures at which chlorosilanes and TiCl₄ begin to etch fluoride powders, which tests only an order. Over 17 cases, the energy of an atom's whole removal from one flat face in r²SCAN+rVV10 put 28 of 38 like pairs (74%) in the measured order, where the mark was 75% and chance gives 50%. Those cases rest on seven slabs, and no other ligand or sort of surface was tested. With two or more ligands on the atom, one search alone can miss a far lower form. "], "members": [{"member": "1", "note": "[surface] + Si(CH₃)₃(OCH₃) → [vacancy] + AlF₂(OCH₃) + SiF(CH₃)₃. Its own record lists a doubt.", "r²SCAN+rVV10": 4.79, "HSE06-D3(BJ)": 4.55, "rev-vdW-DF2": 3.97, "RPBE": 2.35, "ωB97M-V": 4.62}, {"member": "2", "note": "[surface] + 2 Si(CH₃)₃(OCH₃) → [vacancy] + AlF(OCH₃)₂ + 2 SiF(CH₃)₃. Its own record lists a doubt.", "r²SCAN+rVV10": 4.77, "HSE06-D3(BJ)": 4.54, "rev-vdW-DF2": 3.96, "RPBE": 2.29, "ωB97M-V": 4.6}, {"member": "3", "note": "[surface] + 3 Si(CH₃)₃(OCH₃) → [vacancy] + Al(OCH₃)₃ + 3 SiF(CH₃)₃. Its own record lists a doubt.", "r²SCAN+rVV10": 4.78, "HSE06-D3(BJ)": 4.55, "rev-vdW-DF2": 3.98, "RPBE": 2.27, "ωB97M-V": 4.62}], "agreement": {"margin": 0.03, "all methods but RPBE": {"on_each_member's_sign": {"agree": 3, "disagree": 0}, "on_each_pair's_order": {"agree": 0, "disagree": 0, "too_close_to_tell": 3}}, "all methods": {"on_each_member's_sign": {"agree": 3, "disagree": 0}, "on_each_pair's_order": {"agree": 0, "disagree": 0, "too_close_to_tell": 3}}, "HSE06-D3(BJ) against r²SCAN+rVV10": {"on_each_member's_sign": {"agree": 3, "disagree": 0}, "on_each_pair's_order": {"agree": 0, "disagree": 0, "too_close_to_tell": 3}, "mean_difference": -0.233, "mean_absolute_difference_as_percent_of_the_mean_size": 4.9, "mean_absolute_difference_in_changes_between_members_as_percent_of_their_mean_size": null}, "rev-vdW-DF2 against r²SCAN+rVV10": {"on_each_member's_sign": {"agree": 3, "disagree": 0}, "on_each_pair's_order": {"agree": 0, "disagree": 0, "too_close_to_tell": 3}, "mean_difference": -0.81, "mean_absolute_difference_as_percent_of_the_mean_size": 16.9, "mean_absolute_difference_in_changes_between_members_as_percent_of_their_mean_size": null}, "ωB97M-V against r²SCAN+rVV10": {"on_each_member's_sign": {"agree": 3, "disagree": 0}, "on_each_pair's_order": {"agree": 0, "disagree": 0, "too_close_to_tell": 3}, "mean_difference": -0.167, "mean_absolute_difference_as_percent_of_the_mean_size": 3.5, "mean_absolute_difference_in_changes_between_members_as_percent_of_their_mean_size": null}, "RPBE against r²SCAN+rVV10": {"on_each_member's_sign": {"agree": 3, "disagree": 0}, "on_each_pair's_order": {"agree": 0, "disagree": 0, "too_close_to_tell": 3}, "mean_difference": -2.48, "mean_absolute_difference_as_percent_of_the_mean_size": 51.8, "mean_absolute_difference_in_changes_between_members_as_percent_of_their_mean_size": null}}}]}